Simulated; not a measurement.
{"formula": "Li4TbDy3Te8", "space_group": "R-3m", "property": "relaxed structure and formation energy", "method": {"name": "r²SCAN+rVV10", "program": "our DFT code"}, "notes": ["A learned potential took the relaxation's first steps, and DFT finished it. No distortion of lower symmetry was looked for, except any that an order of spins or orbitals brings, so the crystal may be unstable against one.", "The values with spin–orbit coupling rest on a further run, with no atom moved. All the others leave it out. In our tests on six compounds, our DFT code and VASP differed by 0.01 eV per atom on average in the coupling's effect on the formation energy.", "The hull is built from a list of measured and predicted phases of these elements, in the same method. Most of those were relaxed by a learned potential and then loosely by DFT, which in a few left the potential's cell as it was.", "A label such as Li1 counts that element's sites, in the structure's order.", "The formation energy is relative to bcc Li, hcp Tb (taken without spin, though weak 5d moments would lower that metal by about 20 meV per atom in r²SCAN with 4f frozen), hcp Dy (taken without spin, though weak 5d moments would lower that metal by about 20 meV per atom in r²SCAN with 4f frozen) and trigonal Te.", "Our list of phases has no other structure of this formula, so none was compared.", "Tb and Dy are calculated as trivalent, with their 4f electrons held in the core, so those moments and levels are left out. Their PAW files are pslibrary's, regenerated with an added f projector that was set by agreement with VASP.", "Holding 4f in the core leaves false steps in formation energy from one lanthanide to the next. The energy above the hull mostly cancels these steps. A frozen 4f shell overstates the lanthanides' contraction. In our r²SCAN tests against measured cells, insulators' volumes were typically 2% too large with Pr or Nd and 1 to 2% too small with Dy to Tm, against 0.5% too large with Y, La or Lu.", "The gap in r²SCAN+rVV10 is typically 20 to 30% too narrow, by our tests.", "With spin–orbit coupling a gap in r²SCAN+rVV10 is usually too narrow, so it needn't be nearer the real one than the gap without.", "Its values with spin–orbit coupling are our DFT code's without it, plus the changes that VASP finds in r²SCAN, since our DFT code can't add it with our PAW files that hold 4f electrons in the core."], "caution": "Some of these results are doubtful; see the notes after them.", "values": {"formation_energy_eV_per_atom": -1.526, "energy_above_hull_meV_per_atom": 0, "band_gap_eV": 1.2, "density_g_per_cm3": 6.21, "volume_Å3_per_atom": 28.33, "magnetic_order_without_4f_moments": "none", "formation_energy_with_spin_orbit_eV_per_atom": -1.512, "band_gap_with_spin_orbit_eV": 0.91, "dimensions_of_bonding": 3, "is_polar": false, "nearest_neighbours_Å": {"Li–Te": 3.02, "Dy–Te": 3.07, "Tb–Te": 3.07}, "neighbours": {"Li1": "6 Te at 3.02 Å [LiTe₆ octahedron]", "Li2": "6 Te at 3.03 Å [LiTe₆ octahedron]", "Tb": "6 Te at 3.07 Å [TbTe₆ octahedron]", "Dy": "6 Te at 3.07 Å [DyTe₆ octahedron]", "Te1": "3 Li at 3.03 Å and 3 Dy at 3.07 Å", "Te2": "3 Li (1 at 3.02 and 2 at 3.03 Å), 2 Dy at 3.07 Å and 1 Tb at 3.07 Å"}, "lowest_mixture_of_other_formulas": [{"formula": "LiDyTe2", "space_group": "R-3m", "share_of_atoms": 0.75, "formation_energy_eV_per_atom": -1.525, "structure_is_by_analogy": true}, {"formula": "LiTbTe2", "space_group": "R-3m", "share_of_atoms": 0.25, "formation_energy_eV_per_atom": -1.53, "structure_is_by_analogy": true}], "energy_above_that_mixture_meV_per_atom": 0}, "structure": {"cell": {"a": 8.637, "c": 21.048}, "sites": [["Li", "3a", 0, 0, 0], ["Li", "9e", 0.5, 0, 0], ["Tb", "3b", 0, 0, 0.5], ["Dy", "9d", 0.5, 0, 0.5], ["Te", "6c", 0, 0, 0.2515], ["Te", "18h", 0.1662, 0.8338, 0.0817]], "relaxed_in": "r²SCAN+rVV10", "before_relaxation": {"source": "a calculated one from the Alexandria database", "space_group": "R-3m", "cell": {"a": 8.693, "c": 21.181}, "sites": [["Li", "3a", 0, 0, 0], ["Li", "9e", 0.5, 0, 0], ["Tb", "3b", 0, 0, 0.5], ["Dy", "9d", 0.5, 0, 0.5], ["Te", "6c", 0, 0, 0.2517], ["Te", "18h", 0.1662, 0.8338, 0.0815]]}}, "notes_on_the_results": {"notes": ["Through its 6 Te, Li1 shares edges with 6 Li and 6 Dy, and corners with 6 Tb. Through its 6 Te, Li2 shares edges with 6 Li, 2 Tb and 4 Dy, and corners with 6 Dy. Through its 6 Te, Tb shares edges with 6 Li and 6 Dy, and corners with 6 Li. Through its 6 Te, Dy shares edges with 6 Li, 2 Tb and 4 Dy, and corners with 6 Li.", "No moments survive from a start with parallel spins.", "Whether the band gap is direct is left open, since the calculated cell is nearly 4 copies of a smaller one, whose bands it folds together.", "In VASP's r²SCAN, the gap with spin–orbit coupling is 0.95 eV, against 1.24 eV without it. Its band edges weren't searched for again with spin–orbit coupling, so its gap with that may be too wide."], "on_the_method": {"known_error": "On compounds with a large volume per atom in our tests, it missed measured formation enthalpies by 0.06 eV per atom and volumes by 1.7% on average. Its competing phases and elements may have used any of our builds. Put on one zero, their energies agreed within 0.13 meV per atom in nine of ten, but about one magnetic run in fifty ended in another state."}}, "run_times": {"relaxation_and_ground_state": ["The learned potential PET-OMat, first guess at the structure, which DFT may not use (16 atoms): 12 s on 4 vCPUs (AMD EPYC).", "Our DFT code, r²SCAN+rVV10 single point, 2 runs (16 atoms): 29 s (3×3×3 k-mesh, spin-polarised) and 29 s (108 k-points) on 4 vCPUs (Intel Xeon).", "Our DFT code, r²SCAN+rVV10 relaxation (16 atoms, 3×3×3 k-mesh, 5 steps): 10 s on 16 vCPUs (Intel Xeon).", "Our DFT code, r²SCAN+rVV10 single point with band energies (16 atoms, 3×3×3 k-mesh, bands at 35 k-points): 8 s on 16 vCPUs (Intel Xeon).", "Our DFT code, r²SCAN+rVV10 single point with band energies (16 atoms, 3×3×3 k-mesh, bands at 3 k-points): 19 s on 4 vCPUs (Intel Xeon)."]}}